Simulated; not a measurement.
{"formula": "Ca2P2Se6", "space_group": "R-3", "property": "relaxed structure and formation energy", "method": {"name": "r²SCAN+rVV10", "program": "dft", "known_error": "On layered crystals in our tests, it missed measured formation enthalpies by 0.08 eV per atom and volumes by 1.9% on average. Its competing phases and elements may have used any of our builds. Put on one zero, their energies agreed within 0.13 meV per atom in nine of ten, but about one magnetic run in fifty ended in another state."}, "notes": ["A learned potential took the relaxation's first steps, and DFT finished it. No distortion of lower symmetry was looked for, except any that an order of spins or orbitals brings, so the crystal may be unstable against one.", "The hull is built from a list of measured and predicted phases of these elements, in the same method. Most of those were relaxed by a learned potential and then loosely by DFT, which in a few left the potential's cell as it was.", "The formation energy is relative to fcc Ca, black P (measured enthalpies usually start from red P or else from white P, which lies higher) and trigonal Se.", "The gap in r²SCAN+rVV10 is typically 20 to 30% too narrow, by our tests."], "caution": "Some of these results are doubtful; see the notes after them.", "structure": {"cell": {"a": 6.786, "c": 20.154}, "sites": [["Ca", "6c", 0, 0, 0.1834], ["P", "6c", 0, 0, 0.4445], ["Se", "18f", 0.0032, 0.3834, 0.2541]], "relaxed_in": "r²SCAN+rVV10", "before_relaxation": {"source": "a guess, made by putting other elements into another crystal's structure, and relaxing or resizing it with learned potentials", "space_group": "R-3", "cell": {"a": 6.805, "c": 21.985}, "sites": [["Ca", "6c", 0, 0, 0.1724], ["P", "6c", 0, 0, 0.4488], ["Se", "18f", 0.0177, 0.3692, 0.2483]]}}, "values": {"formation_energy_eV_per_atom": -1.016, "energy_above_hull_meV_per_atom": 47, "cohesive_energy_eV_per_atom": 3.79, "band_gap_eV": 2.64, "gap_is_direct": false, "least_direct_gap_eV": 2.66, "density_g_per_cm3": 3.82, "volume_Å3_per_atom": 26.79, "magnetic_order": "none", "dimensions_of_bonding": 2, "is_polar": false, "nearest_neighbours_Å": {"P–Se": 2.2, "Ca–Se": 2.96}, "neighbours": {"Ca": "6 Se (3 at 2.96 and 3 at 2.99 Å) [CaSe₆ octahedron, angles 76 to 99°]", "P": "3 Se at 2.20 Å and 1 P at 2.24 Å", "Se": "1 P at 2.20 Å and 2 Ca at 2.96 and 2.99 Å"}, "shortest_distances_of_other_pairs_Å": {"Ca–Ca": 3.98}, "lowest_mixture_of_other_formulas": [{"formula": "CaSe", "space_group": "Fm-3m", "share_of_atoms": 0.4, "formation_energy_eV_per_atom": -2.337, "structure_is_from": "the Materials Project"}, {"formula": "P2Se3", "space_group": "P2_1/c", "share_of_atoms": 0.375, "formation_energy_eV_per_atom": -0.069, "structure_is_by_analogy": true}, {"formula": "P2Se7", "space_group": "P-1", "share_of_atoms": 0.225, "formation_energy_eV_per_atom": -0.041, "structure_is_by_analogy": true}], "energy_above_that_mixture_meV_per_atom": -46}, "measured": ["Measured on CaPSe3 (P21/c): volume 24.90 Å³/atom (diffraction)."], "notes_on_the_results": {"notes": ["Through its 6 Se, Ca shares edges with 3 Ca, and corners with 6 P. Through its 3 Se, P shares corners with 6 Ca.", "The strongest bonds, judged by their lengths, form layers, and the shortest contact between those is Se–Se at 3.84 Å.", "The crystal lies 47 meV per atom above another structure of this formula, a measured one (COD 1536182) in space group P2_1/c. That structure has a formation energy of −1.063 eV per atom and 24.8 Å³ per atom, and is listed with 20 atoms in its primitive cell. On its own mesh of k-points, that structure's gap is 2.6 eV in r²SCAN+rVV10.", "No moments survive from a start with parallel spins.", "The band gap is indirect, from a point near k = (0.2, 0.4, 1) to a point near k = (0.33, 0.31, 0.46). At their nearest, the two edges' k-points lie 0.21 Å⁻¹ apart. The least direct gap lies at a point near k = (0.32, 0.33, 0.52). Here k is in the reciprocal axes of the conventional cell."]}, "run_times": {"relaxation_and_ground_state": ["The learned potential PET-MAD, first guess at the structure, which DFT may not use (10 atoms): 25 s on 4 vCPUs (Intel Xeon).", "r²SCAN+rVV10 single point (10 atoms, 50 k-points, spin-polarised): 12 s on 4 vCPUs (AMD EPYC).", "r²SCAN+rVV10 relaxation, 2 runs (10 atoms): 8 s (196 k-points, 2 steps) and 10 s (50 k-points, 8 steps) on 16 vCPUs (AMD EPYC).", "r²SCAN+rVV10 single point with band energies, 4 runs (10 atoms, 50 k-points): from 13 s (bands at 38 k-points) to 15 s (bands at 39 k-points) on 4 vCPUs (AMD EPYC), summing to 57 s.", "Together these used 11 vCPU-minutes."]}}